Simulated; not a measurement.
{"material": "amorphous Si₈₆Ge₁₄ oxide", "nominal_atomic_percent": {"Ge": 4.67, "O": 66.67, "Si": 28.67}, "how_its_cells_were_made": "The learned potential PET-MAD-S 1.6 cooled 6 melts of about 100 atoms (starting temperature 4200 to 4500 K) at 92 to 99 K/ps, with its pressure corrected to DFT's, to 45% of their starting temperature, and then to 300 K in a few ps. VASP, in r²SCAN+rVV10 without spin, then relaxed each glass's atoms and volume at 0 K. Springs kept the hot anions from pairing. So fast a quench leaves more disorder than a real glass has, and the composition may really crystallise or unmix.", "cell": "Number 1 of 6. One cell's values scatter about the glass's.", "atoms_in_the_cell": {"Ge": 5, "O": 68, "Si": 29}, "structure": {"method": "A learned potential's quench, last relaxed in r²SCAN+rVV10 by our DFT code.", "cubic_cell_side_angstrom": 11.605, "positions_angstrom": {"Ge": [[3.71, 10.12, 4.39], [0.24, 1.26, 5.16], [1.31, 0.04, 7.72], [5.54, 0.59, 2.77], [10.34, 2.66, 0.76]], "O": [[6.13, 1.6, 1.43], [0.24, 1.1, 8.6], [8.85, 1.8, 0.97], [3.6, 10.5, 6.09], [6.1, 11.12, 10.65], [6.55, 3.83, 5.49], [2.45, 1.69, 1.44], [3.65, 11.51, 11.41], [0.3, 5.13, 7.22], [10.77, 9.38, 9.38], [10.28, 0.14, 10.48], [1.74, 10.8, 1.49], [1.51, 10.09, 8.52], [0.43, 7.69, 8.02], [9.0, 10.4, 2.1], [0.82, 6.0, 0.48], [6.48, 8.96, 9.2], [7.66, 8.61, 3.49], [10.26, 0.98, 4.56], [7.5, 6.26, 2.16], [10.78, 4.54, 4.91], [6.4, 10.71, 2.47], [10.7, 9.58, 0.3], [11.0, 2.58, 10.73], [10.46, 4.34, 1.24], [4.84, 7.49, 2.33], [1.23, 0.63, 10.93], [6.22, 4.08, 3.01], [8.04, 11.17, 4.39], [4.8, 8.77, 4.53], [7.5, 3.93, 0.84], [5.63, 4.15, 9.41], [5.56, 0.45, 6.78], [1.64, 8.24, 1.53], [4.23, 4.91, 6.11], [1.34, 1.7, 3.87], [4.9, 6.76, 9.13], [7.11, 2.22, 10.65], [0.67, 11.45, 6.09], [11.55, 6.08, 2.95], [11.46, 7.02, 5.47], [4.75, 1.66, 9.76], [3.36, 6.44, 4.16], [2.29, 6.7, 6.51], [3.28, 6.85, 0.17], [7.51, 11.26, 8.4], [11.43, 1.74, 1.77], [9.21, 6.54, 4.14], [1.34, 8.14, 10.46], [6.47, 5.62, 7.28], [0.27, 2.59, 6.29], [5.66, 7.89, 11.49], [6.81, 2.24, 8.14], [4.33, 10.86, 8.79], [4.02, 11.43, 3.24], [8.44, 9.94, 10.54], [1.8, 4.48, 5.18], [1.27, 3.91, 2.19], [7.16, 6.39, 9.75], [5.89, 6.4, 4.72], [2.18, 9.53, 3.81], [5.61, 1.73, 4.1], [2.85, 0.87, 7.52], [5.36, 5.42, 0.89], [11.41, 9.58, 2.82], [8.1, 2.28, 3.97], [8.2, 1.12, 6.34], [9.57, 7.85, 1.89]], "Si": [[6.04, 5.59, 8.83], [6.66, 4.96, 1.73], [6.64, 2.99, 4.12], [4.74, 6.92, 0.82], [10.18, 9.35, 1.8], [2.92, 5.62, 5.48], [4.13, 11.48, 7.27], [1.24, 2.29, 2.35], [2.27, 0.35, 0.52], [8.45, 7.3, 2.93], [10.03, 10.17, 10.57], [6.05, 2.6, 9.51], [0.39, 4.14, 5.93], [4.74, 7.28, 3.93], [8.68, 0.99, 4.81], [0.66, 8.83, 9.13], [0.24, 5.09, 1.7], [5.8, 5.22, 5.87], [1.37, 9.55, 2.42], [7.14, 10.34, 9.69], [7.36, 2.33, 0.62], [7.77, 10.19, 3.13], [10.74, 6.07, 4.36], [6.05, 7.61, 9.95], [11.51, 1.14, 10.18], [0.7, 6.68, 6.84], [4.66, 0.08, 10.16], [7.03, 0.84, 7.4], [1.73, 7.32, 0.21]]}}, "density": {"method": "The volume that VASP's r²SCAN+rVV10 gave after the learned potential's quench.", "known_error": "It was 4% from the measured density (root mean square) in 45 oxide glasses and dense films.", "g_per_cm3": 2.41}, "thermal_conductivity": {"method": "Calculated by the harmonic theory of Allen and Feldman, in r²SCAN+rVV10 without spin, by our plane-wave PAW DFT code. That relaxed the cell's atoms again at its volume, to 0.003 eV/Å, and found its force constants by perturbation theory, at 500 eV and Γ. They were interpolated to 4×4×4 wavevectors, with the long-ranged forces of the Born charges. A mode's diffusivity sums its couplings to the others by the heat flux, and we gave that sum's delta function a Gaussian's standard deviation of 1.4 meV, which is four spacings of the lower half of the modes. The modes have Bose–Einstein statistics, and the structure is frozen at every temperature. Anharmonicity, the long free paths of sound waves, any electrons' heat and a film's interfaces are left out.", "known_error": "It usually reads low, and it failed its check on films. For about 55 bulk oxide glasses at room temperature, it gave a median 0.8 of the measured value, and 0.65 to 1.1 for eight in ten. About a quarter of those were measured as diffusivities, which we multiplied by our own heat capacities. For 19 oxide and nitride films the median was 0.8 too, but that range was 0.5 to 1.6, and it predicted the changes between one laboratory's films no better than assuming none. In–Zn and In–Ga–Zn oxides read 0.45 to 0.75, and no oxide of Hf or Zr could be checked. Other temperatures are nearly unchecked, and the cold values can be much lower still, as Si₃N₄'s was at 100 K.", "at_300_k_w_per_m_k": 0.843, "along_x_y_and_z_at_300_k_w_per_m_k": [0.74, 0.935, 0.854], "by_temperature_w_per_m_k": {"100 K": 0.453, "150 K": 0.61, "200 K": 0.714, "250 K": 0.788, "300 K": 0.843, "400 K": 0.918, "500 K": 0.965, "600 K": 0.995}}, "dielectric_response": {"method": "Perturbation theory in r²SCAN+rVV10 by our DFT code, on a shifted 2×2×2 mesh, with the ions' part from the harmonic modes at Γ. One soft mode can dominate that part in a cell.", "known_error": "These weren't themselves checked against measurements. In 356 oxide cells both constants were a median 2% above those of a method in VASP, whose static constant erred by about 25% against measured oxides. That one was 1.6 to 1.8 times too high for five of nine films with much La or Zr, and only 0.4 to 0.6 of the four highest measured constants, those of Nb₂O₅, SrTa₂O₆, LaLuO₃ and a bismuth borate.", "electronic_dielectric_constant": 2.18, "static_dielectric_constant": 3.89, "mean_born_charges_e": {"Ge": 3.2, "O": -1.59, "Si": 3.19}}, "run_times": ["r²SCAN+rVV10 relaxation, perturbation theory with a field and Allen–Feldman sums in our DFT code (102 atoms): 468 s on 16 vCPUs (AMD EPYC)."]}